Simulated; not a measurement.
{"formula": "AgCd2AlTe4", "space_group": "I-42m", "property": "point defect", "of": {"defect": "Sr on Ag's site"}, "method": {"name": "HSE06 supercell at one k-point, with the atoms held where r²SCAN+rVV10 left them after a search in PBEsol, and corrected for its size", "program": "VASP 6.6.1, with our DFT code for the band gap and the permittivities, and pydefect 0.10.1 for the correction", "known_error": "Twenty donors' levels were 0.13 eV from measured ones on average, but the eight deeper than 0.1 eV were 0.3 off and the worst 1.2."}, "notes": ["Charges from +1 to −1 were calculated, in a supercell of 48 atoms whose images lie 11.9 Å apart. There, at one mean-value k-point, away from Γ, VASP relaxed nine defect structures with PBEsol, and then, with r²SCAN+rVV10, the best at each charge that the defect held. A relaxation stops, often at its first step in the second functional, once it is predicted to gain under 4 meV more in the first or 8 meV in the second, and that gain is counted. One that runs out of steps may have up to 50 meV left. The size correction (after Kumagai and Oba) uses a static permittivity of 9.9 to 10.2 by axis.", "Only the nearest neighbours are listed, so longer bonds may be left out.", "A shallow level's depth isn't the hybrid's own, since the model takes its mass and permittivity from the study in r²SCAN.", "The remaining notes are on the crystal's structure and ground state.", "r²SCAN+rVV10 puts Cu's and Ag's filled d levels too high, so such a compound's gap is typically 0.6 to 1.1 eV too narrow, and can close.", "With spin–orbit coupling a gap in r²SCAN+rVV10 is usually too narrow, so it needn't be nearer the real one than the gap without."], "caution": "Some of these results are doubtful; see the notes after them.", "structure": {"cell": {"a": 6.43, "c": 12.526}, "sites": [["Ag", "2a", 0, 0, 0], ["Cd", "4d", 0, 0.5, 0.25], ["Al", "2b", 0, 0, 0.5], ["Te", "8i", 0.2391, 0.2391, 0.3825]], "relaxed_in": "r²SCAN+rVV10", "starting_structure": "a calculated one, made by putting other elements into a structure from the Materials Project or the Crystallography Open Database and relaxing it with the learned potential PET-OMat"}, "values": {"host_band_gap_eV": 1.82, "stable_charges": [1, 0], "transition_levels": [{"charges": "+1/0", "above_valence_band_eV": 1.81, "below_conduction_band_eV": 0.02, "kind": "shallow donor"}]}, "ground_state": {"method": "r²SCAN+rVV10", "program": "our DFT code", "energy_above_hull_meV_per_atom": 1, "magnetic_order": "none"}, "notes_on_the_results": {"notes": ["VASP then ran HSE06 on three of the defect's structures and on the perfect cell, with the atoms held. Those are the states that were stable in r²SCAN or might become so, and the hybrid hasn't tested any other charge. The valence-band top is the perfect cell's highest level, moved by r²SCAN's step from its k-point to the true top, and the gap of 1.8 eV is HSE06's by our DFT code. These values leave out spin–orbit coupling, which narrows the ground state's gap by 0.20 eV.", "As the Fermi level rises through the gap, the defect's charge goes from +1 to 0. (+1/0) is shallow: no deeper state of its electron was found, and a hydrogen-like model with a calculated band mass of 0.13 free-electron masses binds it by roughly 0.018 eV. No negative state was found to be stable in the gap (though the crossing (+1/−1) lies only 0.33 eV inside the conduction band).", "Counting from the valence-band top, the study from r²SCAN+rVV10's energies, in the same gap, has (+1/0) shallow, about 0.018 eV from the conduction-band bottom by a hydrogen-like model.", "At a charge of +1, it has 4 Te at 3.12 Å, where Ag had 4 Te at 2.79 Å.", "In HSE06 some of the charge is in a band at a charge of 0, so that state is left out.", "At a charge of −1 the extra electrons spread widely from each of the search's usual starting structures that settled in PBEsol, whose conduction band lies too low. So four distorted starting structures were relaxed again at a k-point where that band lies 0.44 eV higher. The lowest structure that kept those electrons localised was relaxed in r²SCAN+rVV10 at the usual k-point, and kept them there too.", "These further numbers aren't settled. A state at a charge of 0 isn't counted, since some of the charge is in a band. If it is counted, then by HSE06's own states, at +1, 0 and −1, (+1/0) lies 0.58 eV inside the conduction band. The energy of so spread an electron depends on the cell. At its one k-point, the perfect crystal's lowest empty level lies 0.82 eV above the conduction-band bottom, and the electron gains up to 0.08 eV by exchange with itself."]}, "run_times": {"this_property": ["Our DFT code, r²SCAN single point, 2 runs (8 atoms): 5 s (32 k-points) and 8 s (147 k-points) on 4 vCPUs.", "Our DFT code, r²SCAN single point with band energies, 3 runs (8 atoms): from 6 s (32 k-points, bands at 3 k-points) to 9 s (75 k-points, bands at 4 k-points) on 4 vCPUs, summing to 24 s.", "Our DFT code, HSE06 single point with band energies (8 atoms, 75 k-points, bands at 1 k-point): 62 s on 16 vCPUs (AMD EPYC).", "Our DFT code, r²SCAN DFPT Γ-point phonons, permittivity and Born charges with their ground state (8 atoms, 5×5×5 k-mesh, further k-points of its own for the field's response): 63 s on 16 vCPUs (AMD EPYC).", "pydefect, finite-size charge corrections, 11 runs: 2 to 3 s each on 4 vCPUs, summing to 26 s.", "Its runs, timed or not, include those on the perfect crystal, and the semilocal search for the defect's structures."]}}